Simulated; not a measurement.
{"formula": "ZnInGaS4", "space_group": "I-4", "property": "effective masses", "method": {"name": "r²SCAN without spin–orbit coupling or phonons, as the bare bands' conductivity masses, averaged over each edge's carriers at 300 K", "program": "The DFT code and BoltzTraP2 26.3.1", "known_error": "In our tests against HSE06 with spin–orbit coupling, r²SCAN's mean masses were 8% off for the electrons of 12 semiconductors and 13% off for the holes of nine, which were mostly too light."}, "notes": ["A carrier's mass is the harmonic mean over directions.", "The distance to the next band is the least at one k-point, among the states within 0.1 eV of the edge.", "Spin–orbit coupling on its heavy atoms can change the masses markedly.", "Spin–orbit coupling splits a degenerate valence top, and can make the holes' density-of-states mass lighter.", "The remaining notes are on the crystal's structure and ground state.", "The gap in r²SCAN is typically 20 to 30% too narrow, by our tests."], "structure": {"cell": {"a": 5.522, "c": 10.468}, "sites": [["Zn", "2a", 0, 0, 0], ["In", "2b", 0, 0, 0.5], ["Ga", "2c", 0, 0.5, 0.25], ["S", "8g", 0.2374, 0.2412, 0.1348]], "relaxed_in": "r²SCAN", "starting_structure": "a calculated one, made by putting other elements into a structure from the Materials Project or the Crystallography Open Database and relaxing it with the learned potential PET-OMat"}, "values": {"electron_mass_mₑ": 0.25, "electron_masses_by_direction_mₑ": {"in the ab plane": 0.23, "along c": 0.29}, "electron_density_of_states_mass_mₑ": 0.24, "effective_density_of_conduction_states_at_300_K_per_cm3": 3e+18, "conduction_bottom_at": "Γ", "distance_to_the_next_conduction_band_eV": 1.29, "hole_mass_mₑ": 1.2, "hole_masses_by_direction_mₑ": {"in the ab plane": 1.3, "along c": 1.1}, "hole_density_of_states_mass_mₑ": 3.8, "effective_density_of_valence_states_at_300_K_per_cm3": 1.9e+20, "valence_top_at": "Γ", "distance_to_the_next_valence_band_eV": 0.0}, "ground_state": {"method": "r²SCAN", "program": "dft", "energy_above_hull_meV_per_atom": 3, "magnetic_order": "none"}, "notes_on_the_results": {"notes": ["Two bands meet at the valence top."]}, "run_times": {"this_property": ["r²SCAN single point with band energies, 2 runs (7 atoms, 4×4×4 k-mesh): 13 s (bands at 67 k-points) and 20 s (bands at 110 k-points) on 4 vCPUs (AMD EPYC).", "r²SCAN single point with band energies, 4 runs (7 atoms, 4×4×4 k-mesh): from 9 s (bands at 320 k-points) to 12 s (bands at 286 k-points) on 16 vCPUs (AMD EPYC), summing to 41 s.", "BoltzTraP2, band interpolation and Boltzmann transport (7 atoms, 4 bands, 698 irreducible k-points): 37 s on 4 vCPUs (AMD EPYC).", "Together these used 16 vCPU-minutes."]}}